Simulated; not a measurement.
{"formula": "Sr2Bi2O5", "space_group": "Pnma", "property": "relaxed structure and ground state", "method": {"name": "optB86b-vdW", "program": "VASP 6.6.1", "in_general": "The crystal is relaxed with density functional theory in VASP, a plane-wave PAW code, using optB86b-vdW, a nonlocal van der Waals functional, with spin. DFT starts from a learned potential's guess (PET-MAD or PET-OMat) where that lies near the starting structure, and from the starting structure too where the guess goes far. A few collinear magnetic orders are tried wherever a moment survives, and the relaxation keeps the starting symmetry unless such an order lowers it. All this is at 0 K, for perfectly ordered crystals, without zero-point energy, spin–orbit coupling or a Hubbard U. VASP gives the energies, forces and stresses, and our own optimiser moves the atoms and the cell, with the stress corrected for the finite cutoff.", "caveats": ["Spin–orbit coupling, which is left out, may narrow this gap. In our tests on 266 insulators with bismuth, pooled over methods from PBE and r²SCAN to hybrids and G₀W₀, it took 0.45 eV off the gap in the median, and up to 1.7.", "It has also been described in Cmcm. This is the ordered structure in its subgroup Pnma."]}, "structure": {"cell": {"a": 14.289, "b": 6.199, "c": 7.648}, "sites": [["Sr", "4c", 0.0528, 0.25, 0.1232], ["Sr", "4c", 0.0655, 0.25, 0.6267], ["Bi", "4c", 0.3067, 0.25, 0.3661], ["Bi", "4c", 0.3139, 0.25, 0.8855], ["O", "4c", 0.2535, 0.25, 0.6277], ["O", "8d", 0.0871, 0.5081, 0.3675], ["O", "8d", 0.0933, 0.5092, 0.8819]], "relaxed_in": "optB86b-vdW", "starting_structure": "a calculated one from the Materials Project", "before_relaxation": {"space_group": "Pnma", "cell": {"a": 14.326, "b": 6.208, "c": 7.675}, "sites": [["Sr", "4c", 0.0527, 0.25, 0.123], ["Sr", "4c", 0.0654, 0.25, 0.6266], ["Bi", "4c", 0.3068, 0.25, 0.3675], ["Bi", "4c", 0.314, 0.25, 0.884], ["O", "4c", 0.2551, 0.25, 0.6278], ["O", "8d", 0.0874, 0.5091, 0.3671], ["O", "8d", 0.0938, 0.5101, 0.882]]}}, "values": {"volume_Å3_per_atom": 18.82, "density_g_per_cm3": 6.6, "formation_energy_eV_per_atom": -2.115, "band_gap_eV": 2.27, "least_direct_gap_eV": 2.3, "magnetic_order": "none"}, "notes_on_the_results": {"notes": ["Relaxed Sr₂Bi₂O₅: space group Pnma, 36 atoms in the primitive cell, 18.82 Å³ per atom, 6.60 g/cm³", "Neighbours: Sr1 has 6 O (4 at 2.51 and 2 at 2.57 Å) [distorted SrO₆ trigonal prism]. Sr2 has 7 O at 2.56 to 2.69 Å. Bi1 and Bi2 have 3 O at 2.07 to 2.15 Å [BiO₃ trigonal pyramid]. O1 has 2 Bi at 2.14 and 2.15 Å (136° apart) and 1 Sr at 2.69 Å. O2 and O3 have 1 Bi at 2.07 Å and 3 Sr at 2.51 to 2.65 Å. The shortest Sr–Bi distance is 3.52 Å, Bi–Bi 3.55 Å and Sr–Sr 3.80 Å.", "Formation energy: −2.115 eV per atom, from fcc Sr (space group Fm-3m), rhombohedral Bi (space group R-3m) and O₂ molecules.", "Magnetism: no moments survive from a start with parallel spins.", "Band gap (optB86b-vdW): 2.27 eV, indirect, from Γ to a point near k = (0, 0.27, 0). At their nearest, the two edges' k-points lie 0.27 Å⁻¹ apart. The least direct gap is 2.30 eV, at a point near k = (0, 0.2, 0). Spin–orbit coupling, which is left out, may narrow this gap. In our tests on 266 insulators with bismuth, pooled over methods from PBE and r²SCAN to hybrids and G₀W₀, it took 0.45 eV off the gap in the median, and up to 1.7. Here k is in the reciprocal axes of the conventional cell."]}, "run_times": {"this_calculation": ["The learned potential PET-MAD, first guess at the structure, which DFT may not use (36 atoms): 17 s on 4 vCPUs (Intel Xeon).", "VASP, optB86b-vdW single point, 2 runs (36 atoms): 5.1 min (8 k-points, spin-polarised, light settings) and 9.5 min (36 k-points) on 32 vCPUs.", "The learned potential PET-OMat, finite-difference Hessian to precondition DFT's relaxation (36 atoms): 11 s on 4 vCPUs (Intel Xeon).", "VASP, optB86b-vdW relaxation (36 atoms, 8 k-points, 5 steps): 12 min on 32 vCPUs (AMD EPYC).", "VASP, optB86b-vdW single point with band energies (36 atoms, 18 k-points, bands at 56 k-points): 21 min on 32 vCPUs (AMD EPYC).", "Together these used 25 vCPU-hours."]}}